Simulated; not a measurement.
{"formula": "WMoSeS3", "space_group": "P3m1", "property": "second-order optical susceptibility", "method": {"name": "r²SCAN perturbation theory to third order, for the electrons at low frequency with the ions held, on the structure from r²SCAN+rVV10", "program": "The DFT code, with our own scripts for the figures over directions", "known_error": "In our tests on CdTe, ZnGeP₂, GaAs and ZnO, whose gaps in r²SCAN are under 1.5 eV, the largest entries were 1.2, 1.2, 1.35 and 3.2 times those measured with infrared light (ZnO's by Zu et al., arXiv:2304.14532), and a smaller entry was far rougher."}, "notes": ["The response has local fields but no excitons, and keeps r²SCAN's own gap, which is about 1.1 eV on its k-mesh, though a mesh can miss the band edges.", "d is half of χ⁽²⁾, in Voigt's notation with x along a and z along c. Symmetry, and Kleinman's at low frequency, gives the entries that aren't listed, and all change sign in the inverted crystal.", "A powder's d is Kurtz and Perry's root mean square over orientations, which ignores phase matching. The largest d is a size, without its sign.", "The values leave out spin–orbit coupling."], "caution": "The crystal's structure or ground state is in some doubt; see the notes after the results.", "structure": {"cell": {"a": 3.201, "c": 25.276}, "sites": [["W", "1a", 0, 0, 0], ["W", "1b", "1/3", "2/3", 0.2461], ["Mo", "1a", 0, 0, 0.4917], ["Mo", "1b", "1/3", "2/3", 0.7455], ["Se", "1a", 0, 0, 0.6784], ["Se", "1a", 0, 0, 0.8125], ["S", "1a", 0, 0, 0.1847], ["S", "1a", 0, 0, 0.3075], ["S", "1b", "1/3", "2/3", 0.0614], ["S", "1b", "1/3", "2/3", 0.4305], ["S", "1b", "1/3", "2/3", 0.5529], ["S", "1b", "1/3", "2/3", 0.9386]], "relaxed_in": "r²SCAN+rVV10", "starting_structure": "a calculated one from the Alexandria database"}, "values": {"powder_d_pm_per_V": 2.85, "largest_d_with_pump_and_harmonic_polarised_alike_pm_per_V": 4.08, "light_polarised_for_that_d": "at θ = 70° from z and φ = 30° from x", "d_pm_per_V": {"d22": -3.36, "d33": 1.6, "d31": 1.36}, "refractive_indices_for_light_polarised": {"across c": 3.797, "along c": 2.416}, "miller_ratio_pm_per_V": 0.002}, "ground_state": {"method": "r²SCAN+rVV10", "program": "dft", "energy_above_hull_meV_per_atom": 10, "magnetic_order": "none"}, "notes_on_the_results": {"notes": ["Miller's ratio is the powder's d over the cube of the mean linear susceptibility. The run bounds its own numerical error at 0.01 pm/V in an entry of d.", "The remaining notes are on the crystal's structure and ground state.", "At its size, the gap in r²SCAN+rVV10 is typically 20 to 40% too narrow, by our tests, and can be under half the real one."]}, "run_times": {"this_property": ["r²SCAN DFPT Raman tensors and χ⁽²⁾ with their ground state (12 atoms, 49 k-points, 338-point k-mesh for the density and further k-points of its own for the field's response): 2.6 min on 16 vCPUs (AMD EPYC)."]}}